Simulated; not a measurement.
{"formula": "Sr2FeSbO6", "space_group": "Fm-3m", "property": "magnetic ordering temperature, exchange couplings and magnons", "method": {"name": "r²SCAN linear response, with a classical Monte Carlo", "program": "The DFT code and UppASD 6.0.2", "known_error": "On insulators it came within a fifth of the measured ordering temperature for 10 of 16 in our first test, but within a quarter for only 3 of 11 in a second, where it gave 0.5 to 5 times the measured one."}, "notes": ["The spins are turned slightly, with all the electrons free to relax, and the energy is mapped on E = −Σ J e·e over pairs of unit vectors, so a positive J favours parallel spins.", "The magnons are from linear spin-wave theory without anisotropy.", "The response is on a k-mesh of 72 points, with 212 empty bands and a smearing of 0.05 eV.", "The response leaves out the U with which the crystal was relaxed.", "The Curie–Weiss temperature is much rougher than an ordering temperature, and can have the wrong sign where couplings compete.", "A coupling's neighbours are the number of such pairs that an atom of its first site has, on average.", "With the same couplings, quantum spins S would have mean-field and Curie–Weiss temperatures (S + 1)/S times as large as these classical ones.", "For Cr, Mn, Fe and Ni, r²SCAN's couplings are about 1.1 to 1.7 times too strong (judging by Alaei et al., arXiv:2504.15764). Classical spins order too low, which partly hides that in the temperature.", "The values leave out spin–orbit coupling.", "The remaining notes are on the crystal's structure and ground state.", "In our tests on oxides, the gap in r²SCAN with a U missed measured ones by 0.5 eV on average, and was about as often too wide as too narrow.", "r²SCAN+U can choose the wrong magnetic order, or give one to a crystal that really has none."], "caution": "Some of these results are doubtful; see the notes after them.", "values": {"neel_temperature_K": 62, "mean_field_temperature_K": 140, "curie_weiss_temperature_K": -346, "model_keeps_the_order": true, "magnon_bandwidth_meV": 27, "fastest_magnon_speed_km_per_s": 16, "slowest_magnon_speed_km_per_s": 4.6, "mean_spins_with_what_they_induce_μB": {"Fe": 4.91}, "chief_couplings": [{"pair": "Fe–Fe", "distance_Å": 5.61, "neighbours": 12, "spins": "67% opposed", "J_meV": -7.9}, {"pair": "Fe–Fe", "distance_Å": 7.94, "neighbours": 6, "spins": "parallel", "J_meV": 0.8}, {"pair": "Fe–Fe", "distance_Å": 9.72, "neighbours": 16, "spins": "opposed", "J_meV": 0.05}, {"pair": "Fe–Fe", "distance_Å": 9.72, "neighbours": 8, "spins": "parallel", "J_meV": 0.01}]}, "measured": ["Measured on Sr2FeSbO6 (perovskite): Néel temperature 36 K."], "structure": {"cell": {"a": 7.939}, "sites": [["Sr", "8c", 0.25, 0.25, 0.25], ["Fe", "4a", 0, 0, 0], ["Sb", "4b", 0.5, 0.5, 0.5], ["O", "24e", 0.2519, 0, 0]], "relaxed_in": "r²SCAN+U (U = 2.5 eV on Fe)", "starting_structure": "a calculated one from the Open Quantum Materials Database"}, "ground_state": {"method": "r²SCAN+U", "program": "dft", "energy_above_hull_meV_per_atom": 8, "magnetic_order": "antiferromagnetic"}, "notes_on_the_results": {"notes": ["In this calculation it is an insulator.", "All of one atom's couplings add up to: Fe +33.8 meV. In such a sum each counts as positive where it favours this order. The model fades them out between 7 and 14 Å, and each sum is of the faded ones, though the chief couplings are given whole. Pairs that the crystal's symmetry relates have different couplings in this order, which no Heisenberg model on a rigid lattice would give. The couplings are therefore averaged, and then add up to: Fe +36.1 meV. In the model, parallel spins lie 63 meV per spin above this order, with the structure held.", "In the model this order is stable against every small turn, so no spiral, canting or other order lies lower. That is for the averaged couplings. With those that were calculated, a small turn lowers this order's energy.", "Couplings that oppose this order cancel 47% of those that favour it. The Monte Carlo's figure is sensitive to errors in that share.", "The remaining notes are on the crystal's structure and ground state.", "The crystal lies 8 meV per atom above another structure of this formula, one from Alexandria in space group P2_1/c."]}, "run_times": {"this_property": ["r²SCAN single point (20 atoms, 64 k-points, spin-polarised, light settings): 14 s on 4 vCPUs (AMD EPYC).", "r²SCAN single point with exchange couplings (20 atoms, 72 k-points, spin-polarised): 1.8 min on 16 vCPUs (AMD EPYC).", "UppASD, classical Heisenberg Monte Carlo temperature scan with the model's ground state and spin waves (2 spins and 86 couplings per cell, supercells of some thousands of spins): 22 s on 16 vCPUs (AMD EPYC).", "Together these used 36 vCPU-minutes."]}}